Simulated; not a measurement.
{"formula": "Ta3Nb3Pd2", "space_group": "C2/m", "property": "optical response and colour of a metal", "method": {"name": "r²SCAN", "program": "dft", "known_error": "In our tests on 21 metals, its reflectance near 633 nm missed the measured one by 4 percentage points in the median, but by 19 to 28 in copper, TiN and AuAl₂, and in an earlier test by 38 in VN."}, "notes": ["The spectrum is that of independent particles, without local fields or spin–orbit coupling. The free electrons' damping isn't calculated, but taken as 0.1 eV. The transitions between bands are smeared by 0.1 eV, and their lifetimes, which would smooth peaks and dips, are left out.", "A reflectance is a flat surface's at normal incidence, and the colour is that of its mirror reflection in daylight. They and ε are means over polarisations. The film is free-standing and has that mean ε, and the sunlight is AM1.5G. The sphere is far smaller than the wavelength, and a value for a range is a mean over photon energy.", "The lowest plasmon is taken as the first energy at which ε₁ rises through zero with an ε₂ under 2, or under 5 if that zero is sharp. The strongest peak of energy loss can lie far higher. Over 8 eV ε₁ often grazes zero, so the plasmon can be many eV wide, and another zero could have counted. Its energy hasn't been tested against measurement."], "values": {"unscreened_plasma_energy_of_free_electrons_eV": 4.29, "least_unscreened_plasma_energy_over_polarisations_eV": 4.02, "polarisation_of_plasmon_and_onset": "in the direction in which the crystal conducts best", "lowest_plasmon_eV": 20.57, "interband_onset_eV": null, "reflectance_percent": {"450 nm": 58, "550 nm": 62, "633 nm": 65, "650 nm": 66}, "permittivity_at_633_nm": {"ε1": -8.4, "ε2": 29}, "interband_ε2": {"0.5 eV": 101, "0.75 eV": 65, "1 eV": 53, "1.25 eV": 43, "1.5 eV": 36, "2 eV": 28, "3 eV": 14, "5 eV": 13}, "plasmonic_quality_−ε1/ε2_at_633_nm": 0.29, "colour_CIELAB": {"L*": 83, "a*": 0, "b*": 4, "C*": 4}, "sunlight_absorbed_by_an_opaque_piece_percent": 34, "daylight_through_a_10_nm_film_percent": 16, "width_of_hyperbolic_range_eV": 0.0, "absorption_of_a_small_sphere_in_water_um2_per_um3": {"400 to 700 nm": 13, "700 to 1350 nm": 3.5}, "mean_interband_ε2_from_800_to_2500_nm": 55}, "structure": {"cell": {"a": 13.403, "b": 4.661, "c": 4.717, "beta": 110.49}, "sites": [["Ta", "2a", 0, 0, 0], ["Ta", "4i", 0.1239, 0, 0.614], ["Nb", "2d", 0, 0.5, 0.5], ["Nb", "4i", 0.3772, 0, 0.8653], ["Pd", "4i", 0.25, 0, 0.2158]], "relaxed_in": "r²SCAN", "starting_structure": "a calculated one from the Alexandria database"}, "ground_state": {"method": "r²SCAN", "program": "dft", "energy_above_hull_meV_per_atom": 89, "magnetic_order": "none"}, "notes_on_the_results": {"notes": ["The free electrons' plasma energy is 4.29 eV (4.5 along b, 4.3 along c and 4.0 perpendicular to the bc plane). The plasmon is given for light polarised in the direction in which the crystal conducts best. That polarisation's ε₁ first rises through zero at 3.67 eV, but with an ε₂ of 14 that is too damped to count as a plasmon. The lowest zero that is sharp, or has little loss, is the plasmon at 20.57 eV.", "For light polarised in the direction in which the crystal conducts best, the ε₂ of the transitions between bands is already over 1 at 0.3 eV, the lowest energy that is looked at, so no onset is given. A clear window, in which it stays under 1 just above the plasmon, is looked for only where the plasmon lies under 5 eV.", "The absorption of a small sphere of it in water has no strong, clear peak between 0.5 and 5 eV, but rises to 43 μm² per μm³ by 5 eV. The sphere's plasmon needs ε₁ near −3.5 and a small ε₂.", "From 3.24 eV to 3.67 eV, ε₁ is negative for one polarisation and positive for another, and that is the widest of several such stretches. But to count as hyperbolic it has to be larger in size than ε₂ in both, and no such range is 0.05 eV wide. Within that stretch it comes nearest at 3.28 eV, where ε is −0.62 + 14i nearly perpendicular to the ab plane and 0.60 + 14i at 7° from a."]}, "run_times": {"this_property": ["r²SCAN single point with independent-particle optics (8 atoms, 480 k-points, 240-point k-mesh for the optics, 140 bands, k·p interpolation between the k-points): 3.8 min on 4 vCPUs (Intel Xeon)."]}}